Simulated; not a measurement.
{"formula": "Bi4Se3S3", "space_group": "Pmc2_1", "property": "point defect", "of": {"defect": "N on S's site", "site": ["S", "2a", 0, 0.3075, 0.8651]}, "method": {"name": "r²SCAN+rVV10 supercell at one k-point, searched from several starting structures in PBEsol, corrected for its size, and set against HSE06's band edges", "program": "VASP 6.6.1, with our DFT code for the band edges and the permittivity, and pydefect 0.10.1 for the correction", "known_error": "Twenty-four acceptors' levels were 0.26 eV from measured ones on average, and mostly too deep; formation energies were 0.5 eV off for Schottky and Frenkel pairs, nearly all in halides, and a like calculation of neutral oxygen vacancies was 0.8 eV off."}, "notes": ["Charges from +3 to −1 were calculated, in a supercell of 60 atoms whose images lie 11.3 Å apart. There, at one mean-value k-point, away from Γ, VASP relaxed 19 defect structures with PBEsol, and then, with r²SCAN+rVV10, the best at each charge that the defect held. A relaxation stops, often at its first step in the second functional, once it is predicted to gain under 4 meV more in the first or 8 meV in the second, and that gain is counted. One that runs out of steps may have up to 50 meV left. The size correction (after Kumagai and Oba) uses a static permittivity of 20 to 107 by axis. Of three sites it is on the one that is lowest at a charge of −1, by 0.01 and 0.03 eV in PBEsol. Its other charges were started only there, and on another site its levels may differ.", "N₂ is taken as no richer than at 1000 K and 1 bar, and all else is at 0 K.", "The remaining notes are on the crystal's structure and ground state.", "Without spin–orbit coupling, the gap in r²SCAN+rVV10 of a compound of Pb, Bi or Po can be far wider than the real one, as it is in PbTe and Bi₂Te₃.", "With spin–orbit coupling a gap in r²SCAN+rVV10 is usually too narrow, so it needn't be nearer the real one than the gap without."], "caution": "Some of these results are doubtful; see the notes after them.", "structure": {"cell": {"a": 4.062, "b": 11.312, "c": 11.572}, "sites": [["Bi", "2a", 0, 0.0877, 0], ["Bi", "2a", 0, 0.2911, 0.3265], ["Bi", "2b", 0.5, 0.2114, 0.6505], ["Bi", "2b", 0.5, 0.4215, 0.9702], ["Se", "2a", 0, 0.0469, 0.7099], ["Se", "2a", 0, 0.3846, 0.5433], ["Se", "2b", 0.5, 0.1177, 0.4337], ["S", "2a", 0, 0.3075, 0.8651], ["S", "2b", 0.5, 0.1991, 0.1063], ["S", "2b", 0.5, 0.4456, 0.2738]], "relaxed_in": "r²SCAN+rVV10", "starting_structure": "a calculated one from the Materials Project"}, "values": {"host_band_gap_eV": 1.68, "stable_charges": [3, -1], "further_charges_may_be_stable": true, "transition_levels": [{"charges": "+3/-1", "above_valence_band_eV": 0.63, "below_conduction_band_eV": 1.05}], "formation_energy_with_fermi_level_at_valence_band_top_eV": {"+3": 1.17, "+2": 1.86, "+1": 2.46, "-1": 3.68}, "formation_energy_with_fermi_level_in_mid_gap_eV": 2.83, "growth_for_these_energies": {"favours_the_defect": "most", "chemical_potentials_from_elements_at_0_K_eV": {"N": -1.03, "S": -0.76}, "in_equilibrium_with": ["the phases into which the crystal would decompose, in its place", "elemental Bi", "N₂ gas at 1000 K and 1 bar", "solid Bi₂S₃ from the Materials Project"]}, "unpaired_electrons": {"+3": 2, "-1": 0}}, "ground_state": {"method": "r²SCAN+rVV10", "program": "our DFT code", "energy_above_hull_meV_per_atom": 11, "magnetic_order": "none"}, "notes_on_the_results": {"notes": ["Aligned by the mean electrostatic potential, HSE06's valence-band top lies 0.23 eV below r²SCAN+rVV10's, and its conduction-band bottom 0.08 eV above r²SCAN+rVV10's, whose gap is 1.38 eV with the supercell's settings. These values leave out spin–orbit coupling, which narrows the ground state's gap by 0.51 eV. Unless it is said below, a deep level stays put while those edges move, so its depth changes by that edge's shift.", "The level (+3/−1) takes more than one electron at once (negative U), and there the charge +2 lies 0.06 eV higher, +1 lies 0.04 eV higher and 0 lies 0.62 eV higher by a hydrogen-like estimate.", "At a charge of −1, it has 3 Bi at 2.24 Å, where S had 3 Bi at 2.70 to 2.94 Å, and lies 0.5 Å off the site. At a charge of +3, with two unpaired electrons and 69% of the atoms' spin on one N and one S, it has 1 S at 1.59 Å and 2 Bi at 2.48 to 2.61 Å, where S had 3 Bi at 2.70 to 2.94 Å (of which 1 Bi is now 4.14 Å away), and lies 2.4 Å off the site.", "These energies put the crystal 11 meV per atom above its competing phases of other formulas, which is within the functional's error, so it is taken as level with them, which narrows the chemical potentials' range or fixes them.", "Each charge's spin was chosen at a k-point that splits degenerate levels, and in PBEsol unless another came close there, so a higher one may be the true one. At a charge of +3 it has moved so far that it is really an interstitial beside a vacancy. Only the nearest neighbours are listed, so longer bonds may be left out."]}, "run_times": {"this_property": ["Our DFT code, r²SCAN single point, 2 runs (20 atoms): 25 s (20 k-points) and 49 s (84 k-points) on 4 vCPUs (AMD EPYC).", "Our DFT code, r²SCAN single point with band energies, 2 runs (20 atoms, 20 k-points): 19 s (bands at 18 k-points) and 28 s (bands at 59 k-points) on 16 vCPUs (AMD EPYC).", "Our DFT code, r²SCAN single point with band energies, 2 runs (20 atoms): 31 s (20 k-points, bands at 7 k-points) and 41 s (63 k-points, bands at 4 k-points) on 4 vCPUs (AMD EPYC).", "Our DFT code, HSE06 single point with band energies (20 atoms, 32 k-points, bands at 3 k-points): 3.5 min on 32 vCPUs (AMD EPYC).", "Our DFT code, r²SCAN DFPT Γ-point phonons, permittivity and Born charges with their ground state (20 atoms, 40 k-points, further k-points of its own for the field's response): 5.7 min on 16 vCPUs (AMD EPYC).", "pydefect, finite-size charge corrections, 26 runs: 2 to 4 s each on 4 vCPUs, summing to 67 s.", "Its runs, timed or not, include those on the perfect crystal, and any on an element, but not those behind its hull of competing phases."]}}